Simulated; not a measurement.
{"formula": "Ca3Pt4As4", "space_group": "Pmmm", "property": "optical response and colour of a metal", "method": {"name": "r²SCAN", "program": "dft", "known_error": "In our tests on 21 metals, its reflectance near 633 nm missed the measured one by 4 percentage points in the median, but by 19 to 28 in copper, TiN and AuAl₂, and in an earlier test by 38 in VN."}, "notes": ["The spectrum is that of independent particles, without local fields or spin–orbit coupling. The free electrons' damping isn't calculated, but taken as 0.1 eV. The transitions between bands are smeared by 0.1 eV, and their lifetimes, which would smooth peaks and dips, are left out.", "A reflectance is a flat surface's at normal incidence, and the colour is that of its mirror reflection in daylight. They and ε are means over polarisations. The film is free-standing and has that mean ε, and the sunlight is AM1.5G. The sphere is far smaller than the wavelength, and a value for a range is a mean over photon energy. The dip is the lowest clear local minimum from 390 to 750 nm, and its place is only rough.", "The lowest plasmon is taken as the first energy at which ε₁ rises through zero with an ε₂ under 2, or under 5 if that zero is sharp. The strongest peak of energy loss can lie far higher. Over 8 eV ε₁ often grazes zero, so the plasmon can be many eV wide, and another zero could have counted. Its energy hasn't been tested against measurement."], "values": {"unscreened_plasma_energy_of_free_electrons_eV": 2.92, "least_unscreened_plasma_energy_over_polarisations_eV": 2.38, "polarisation_of_plasmon_and_onset": "along b", "lowest_plasmon_eV": 14.42, "interband_onset_eV": null, "reflectance_percent": {"450 nm": 37, "550 nm": 39, "633 nm": 44, "650 nm": 45}, "permittivity_at_633_nm": {"ε1": -0.51, "ε2": 12}, "dip_in_reflectance": {"wavelength_nm": 420, "reflectance_percent": 35}, "interband_ε2": {"0.5 eV": 32, "0.75 eV": 31, "1 eV": 25, "1.25 eV": 21, "1.5 eV": 20, "2 eV": 12, "3 eV": 8.8, "5 eV": 6.7}, "plasmonic_quality_−ε1/ε2_at_633_nm": 0.04, "colour_CIELAB": {"L*": 70, "a*": 2, "b*": 3, "C*": 4}, "sunlight_absorbed_by_an_opaque_piece_percent": 52, "daylight_through_a_10_nm_film_percent": 40, "width_of_hyperbolic_range_eV": 0.0, "absorption_of_a_small_sphere_in_water_um2_per_um3": {"400 to 700 nm": 18, "700 to 1350 nm": 7.2}, "mean_interband_ε2_from_800_to_2500_nm": 25}, "structure": {"cell": {"a": 4.114, "b": 4.268, "c": 12.557}, "sites": [["Ca", "1a", 0, 0, 0], ["Ca", "2r", 0, 0.5, 0.2991], ["Pt", "1c", 0, 0, 0.5], ["Pt", "1h", 0.5, 0.5, 0.5], ["Pt", "2s", 0.5, 0, 0.1878], ["As", "2s", 0.5, 0, 0.3794], ["As", "2t", 0.5, 0.5, 0.0999]], "relaxed_in": "r²SCAN", "starting_structure": "a calculated one from the Open Quantum Materials Database"}, "ground_state": {"method": "r²SCAN", "program": "dft", "energy_above_hull_meV_per_atom": 52, "magnetic_order": "none"}, "notes_on_the_results": {"notes": ["The free electrons' plasma energy is 2.92 eV (2.4 along a, 3.6 along b and 2.7 along c). The plasmon is given for light polarised along b, where the crystal conducts best. That polarisation's ε₁ first rises through zero at 0.90 eV, but with an ε₂ of 30 that is too damped to count as a plasmon. The lowest zero that is sharp, or has little loss, is the plasmon at 14.42 eV.", "For light polarised along b, the ε₂ of the transitions between bands is already over 1 at 0.3 eV, the lowest energy that is looked at, so no onset is given. A clear window, in which it stays under 1 just above the plasmon, is looked for only where the plasmon lies under 5 eV.", "At 633 nm, by axis, ε is 3.2 + 6.2i along a, 0.20 + 13i along b and −5.0 + 18i along c. Depending on the polarisation, it reflects 28% along a, 46% along b and 58% along c, a contrast of 30 points.", "The absorption of a small sphere of it in water has no strong, clear peak between 0.5 and 5 eV, but rises to 54 μm² per μm³ by 5 eV. The sphere's plasmon needs ε₁ near −3.5 and a small ε₂.", "From 6.35 eV to 7.84 eV, ε₁ is negative for one polarisation and positive for another, and that is the widest of several such stretches. But to count as hyperbolic it has to be larger in size than ε₂ in both, and no such range is 0.05 eV wide. Within that stretch it comes nearest at 7.50 eV, where ε is 1.2 + 6.9i along a, −0.59 + 5.6i along b and −1.1 + 6.7i along c."]}, "run_times": {"this_property": ["r²SCAN single point with independent-particle optics (11 atoms, 270 k-points, 135-point k-mesh for the optics, 181 bands, k·p interpolation between the k-points): 2.6 min on 4 vCPUs (AMD EPYC)."]}}